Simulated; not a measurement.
{"formula": "Mg3MnPd4", "space_group": "P4/mmm", "property": "Bader charges", "method": {"name": "r²SCAN, with Bader's analysis of the density", "program": "our DFT code", "known_error": "In our tests on over 100 crystals, our DFT code's and VASP's mean charges of an element differed by 0.01 e in the median, and by about 0.3 e at most, in perchlorates, where our DFT code's match a calculation with all the electrons."}, "notes": ["A Bader charge is not an oxidation state: in a salt it's usually smaller, and in an alloy it also counts how the atoms share the space.", "Our own script averages the atoms' charges, and gives any maximum of the density on a bond between two like atoms of a non-metal or metalloid to those atoms.", "Electrons between the atoms, as in an electride, count as an atom's unless the density has a maximum there.", "The remaining notes are on the crystal's structure and ground state.", "r²SCAN can give a metal moments that are too large, or that the real one lacks, and can choose the wrong order."], "structure": {"cell": {"a": 4.279, "c": 6.772}, "sites": [["Mg", "1a", 0, 0, 0], ["Mg", "1b", 0, 0, 0.5], ["Mg", "1c", 0.5, 0.5, 0], ["Mn", "1d", 0.5, 0.5, 0.5], ["Pd", "4i", 0, 0.5, 0.2535]], "relaxed_in": "r²SCAN", "starting_structure": "a calculated one from the Alexandria database"}, "values": {"mean_charges_e": {"Mg": 1.58, "Mn": 0.75, "Pd": -1.37}, "mean_basin_volumes_Å3": {"Mg": 5.5, "Mn": 12.3, "Pd": 23.8}}, "ground_state": {"method": "r²SCAN", "program": "our DFT code", "energy_above_hull_meV_per_atom": 17, "magnetic_order": "antiferromagnetic"}, "run_times": {"this_property": ["Our DFT code, r²SCAN single point with Bader charges (16 atoms, 384 k-points, spin-polarised): 40 s on 16 vCPUs (AMD EPYC)."]}}